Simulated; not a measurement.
{"formula": "LuFe2O4", "space_group": "P2/c", "property": "the elastic constants, and the bulk, shear and Young's moduli, in a hybrid", "method": {"name": "small strains in a hybrid, starting from the crystal as relaxed in r²SCANh", "program": "dft", "run_in": "r²SCANh", "as_run": ["The DFT code strained the relaxed crystal in r²SCANh. Its stresses aren't corrected for its coarse k-mesh, since we make no such correction for a magnetic insulator."], "by_quantity": ["elastic constant C₁₁, elastic constant C₁₂, elastic constant C₁₃, elastic constant C₃₃, elastic constant C₄₄, elastic constant C₆₆: r²SCANh; in the listed cell's axes, as a mean over any domains of the calculated C2/m structure"], "in_general": "The crystal is strained slightly along each independent direction, in the hybrid that relaxed it and its own magnetic order. Each cell's atoms are relaxed on a coarse k-mesh, and r²SCAN's change of stress on a fine one corrects for that, except in a magnetic or correlated insulator, or where a strain nearly closes r²SCAN's gap. The moduli are Hill's means at 0 K. The DFT code relaxes the crystal and each strained cell's atoms, and gives the stresses. Our own scripts combine them and fit the constants."}, "notes": ["The DFT code strained the relaxed crystal in r²SCANh. Its stresses aren't corrected for its coarse k-mesh, since we make no such correction for a magnetic insulator."], "values": {"bulk_modulus_in_GPa": 171, "shear_modulus_in_GPa": 63, "Young's_modulus_in_GPa": 168}, "structure": {"cell": {"a": 8.536, "b": 3.462, "c": 5.86, "beta": 103.48}, "sites": [["Lu", "2e", 0, 0.2504, 0.25], ["Fe", "4g", 0.3624, 0.2475, 0.0512], ["O", "4g", 0.1253, 0.2494, 0.9573], ["O", "4g", 0.3826, 0.2546, 0.3956]], "relaxed_in": "r²SCANh", "starting_structure": "a calculated one from the Materials Project"}, "notes_on_the_results": {"notes": ["Elastic constants in GPa (atoms relaxed under strains of about 1%, x along a and y in the plane of a and b): C₁₁ = 241, C₁₂ = 134, C₁₃ = 123, C₂₂ = 272, C₂₃ = 141, C₃₃ = 238, C₄₄ = 64.7, C₅₅ = 53.2, C₆₆ = 85.3, C₁₅ = −0.3, C₂₅ = −12.4, C₃₅ = −9.4, C₄₆ = −1.6.", "A polycrystal, by Hill's mean: bulk modulus 171 GPa, shear modulus 63.1 GPa, Young's modulus 168 GPa, Poisson's ratio 0.34."]}, "run_times": {"this_calculation": ["r²SCANh relaxation in a fixed cell for the elastic constants, 9 runs (28 atoms, 30 k-points, spin-polarised): from 95 s (4 steps) to 9.1 min (6 steps) on 32 vCPUs, summing to 34 min."]}}